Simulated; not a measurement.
{"formula": "Ba3MgNb2O9", "space_group": "P-3m1", "property": "relaxed structure and ground state", "method": {"name": "r²SCAN+D4", "program": "dft", "in_general": "The crystal is relaxed with density functional theory in a plane-wave PAW code, using r²SCAN+D4, with spin. That is r²SCAN, a meta-GGA functional, with the D4 correction for dispersion forces. DFT starts from a learned potential's guess (PET-MAD or PET-OMat) where that lies near the starting structure, and from the starting structure too where the guess goes far. A few collinear magnetic orders are tried wherever a moment survives, and the relaxation keeps the starting symmetry unless such an order lowers it. All this is at 0 K, for perfectly ordered crystals, without zero-point energy, spin–orbit coupling or a Hubbard U. D4 adds an attraction between pairs of atoms, whose strength goes by their elements, their numbers of neighbours and their estimated charges, and a term for triples. For many elements the pairs' strength can change abruptly with the number of neighbours, which put steps of up to 40 meV per atom in the energies of their measured crystals as we scaled the cells. Such steps turned up with Be, Na, Mg, K, Ca, Cr, Mn, Fe, Co, Ni, Rb, Sr, Tc, Ru, Pd, In, Sn, Cs, Ba, Eu, Re, Os, Tl and Pb, though seldom with some of them. Smaller ones, of up to about 7 meV per atom, also turned up with some of the other elements, most often Mo and W."}, "notes": ["The dispersion term of r²SCAN+D4 can change abruptly with an atom's number of neighbours. As we scaled measured crystals' cells, this put steps of up to 29 meV per atom in the energies of some with Mg, and of up to 10 meV per atom in the energies of some with Ba. We didn't check this crystal or its elements' references for such a step. One could make its cell and energy wrong."], "values": {"volume_Å3_per_atom": 13.63, "density_g_per_cm3": 6.22, "formation_energy_eV_per_atom": -3.266, "band_gap_eV": 3.31, "least_direct_gap_eV": 3.51, "magnetic_order": "none"}, "structure": {"cell": {"a": 5.773, "c": 7.085}, "sites": [["Ba", "1a", 0, 0, 0], ["Ba", "2d", "1/3", "2/3", 0.3333], ["Mg", "1b", 0, 0, 0.5], ["Nb", "2d", "1/3", "2/3", 0.8211], ["O", "3e", 0.5, 0, 0], ["O", "6i", 0.1716, 0.8284, 0.6743]], "relaxed_in": "r²SCAN+D4", "starting_structure": "a measured one from the Crystallography Open Database", "before_relaxation": {"space_group": "P-3m1", "cell": {"a": 5.775, "c": 7.088}, "sites": [["Ba", "1a", 0, 0, 0], ["Ba", "2d", "1/3", "2/3", 0.3319], ["Mg", "1b", 0, 0, 0.5], ["Nb", "2d", "1/3", "2/3", 0.8208], ["O", "3e", 0.5, 0, 0], ["O", "6i", 0.1706, 0.8294, 0.6743]]}}, "measured": ["Measured at an unlisted temperature: a = 5.775 Å and c = 7.088 Å (Lufaso, Chemistry of Materials, 2004; COD 4000398). The relaxed volume is 0.1% smaller. In the measured cell, the relaxed fractional coordinates put every atom within 0.01 Å of its measured place."], "notes_on_the_results": {"notes": ["Relaxed Ba₃MgNb₂O₉: space group P-3m1, 15 atoms in the primitive cell, 13.63 Å³ per atom, 6.22 g/cm³", "Neighbours: Ba1 has 12 O (6 at 2.88 and 6 at 2.89 Å) [BaO₁₂ cuboctahedron]. Ba2 has 12 O (9 at 2.89 and 3 at 2.91 Å) [BaO₁₂ cuboctahedron]. Mg has 6 O at 2.11 Å [MgO₆ octahedron]. Nb has 6 O (3 at 1.92 and 3 at 2.09 Å) [NbO₆ octahedron, angles 87 to 93°]. O1 has 2 Nb at 2.09 Å (180° apart) and 4 Ba at 2.89 Å. O2 has 1 Nb at 1.92 Å, 1 Mg at 2.11 Å and 4 Ba (1 at 2.88, 2 at 2.89 and 1 at 2.91 Å). The shortest Ba–Nb distance is 3.46 Å and Ba–Mg 3.54 Å.", "Formation energy: −3.266 eV per atom, from bcc Ba (space group Im-3m), hcp Mg (space group P6_3/mmc), bcc Nb (space group Im-3m) and O₂ molecules.", "Magnetism: no moments survive from a start with parallel spins.", "Band gap (r²SCAN+D4): 3.31 eV, indirect, from A to Γ. The least direct gap is 3.51 eV, at a point near k = (0, 0, 0.1). Here k is in the reciprocal axes of the conventional cell."]}, "run_times": {"this_calculation": ["r²SCAN+D4 single point, 2 runs (15 atoms): 12 s (4×4×4 k-mesh, spin-polarised) and 12 s (243 k-points) on 4 vCPUs (Intel Xeon).", "r²SCAN+D4 relaxation (15 atoms, 4×4×4 k-mesh, 6 steps): 11 s on 4 vCPUs (Intel Xeon).", "r²SCAN+D4 single point with band energies, 3 runs (15 atoms, 4×4×4 k-mesh): from 7 s (bands at 7 k-points) to 10 s (bands at 39 k-points) on 4 vCPUs (Intel Xeon), summing to 26 s.", "Together these used 4.1 vCPU-minutes."]}}